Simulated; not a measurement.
{"material": "monolayer phosphorene on Ru(10-11)", "family": "contacts to monolayer semiconductors", "design": {"channel": "phosphorene", "contact": "Ru", "face": "(10-11)"}, "system": "monolayer phosphorene on Ru(10-11)", "channel": "phosphorene", "contact": "Ru", "contact_structure": "hcp", "contact_face": "(10-11)", "method": "One unstrained sheet on a slab of the contact, relaxed in r²SCAN+rVV10 by our DFT code, with 0.1 eV of Gaussian smearing, from a structure that the learned potential PET-MAD had chosen and relaxed. The free sheet's HSE06 band edges, with spin–orbit shifts from r²SCAN in VASP, are placed by the electrostatic potential at the sheet's innermost atoms. The values are the cells' weighted mean.", "check_against_measurements": {"summary": "Against published spectra of 18 monolayers on clean conductors (such as those of Bruix et al.), hole barriers were 0.20 eV off (root mean square, and 0.64 at worst), and the change from one channel to another 0.13 eV off, while three monolayer transistors' electron barriers (Xing et al. and Liu et al.) were 0.16 to 0.63 eV under the calculated ones. The change from one contact to another is much less sure: in those spectra it was 0.23 eV off, no better than predicting no change (0.20), and in devices, mostly of thicker flakes that were calculated as one sheet, it was 0.34 eV off against 0.42, a gain that rests on one laboratory's series, with only 5 of 14 large calculated changes measured at half their size or more. One more measured contact gave no result, as its relaxation didn't settle. A later comparison, with one spectrum each of MoSSe, WSSe, PtTe₂, phosphorene, arsenene and PbI₂ (such as that of Sakano et al.), was worse: their hole barriers were 0.38 eV off (0.73 for phosphorene), and a change of channel 0.41 eV, against 0.73 for predicting none. Beyond those, only the dichalcogenides of Mo and W, PtSe₂, InSe and GaSe were compared. The other properties, the metallic compounds and most of the other contacts weren't.", "properties": {"electron barrier": {"bar": "missed, with an error of 0.23 eV in a change of contact in spectra, against 0.20 for predicting no change, though it met the bar in devices and, over all the spectra, for a change of channel", "least_change_taken_as_resolved": "0.45 eV"}, "hole barrier": {"bar": "missed, with an error of 0.23 eV in a change of contact in spectra, against 0.20 for predicting no change, though it met the bar in devices and, over all the spectra, for a change of channel", "least_change_taken_as_resolved": "0.45 eV"}}, "failed": {"a barrier's change between two contacts, against spectra": "an error in a change of 0.23 eV, against a bar of 0.40 and 0.20 for predicting no change, though it beat that against devices"}}, "limits": "This is an ideal, clean and static contact to an undoped sheet, unlike a metal that is evaporated straight onto one. The free sheet's edges are moved rigidly, which leaves out the contact's screening of the gap and the mixing of their states. Barriers read from transistors can be far lower. Only pure Fe, Co and Ni have spin, and no charge density wave is looked for, though a contact's free top layer can relax into one. The sheet can shift one thin slab's work function by up to about 0.3 eV.", "caution": "Some of these results are doubtful; see the notes after them.", "definitions": "The electron barrier is the sheet's conduction edge less the Fermi level, and the hole barrier the Fermi level less its valence edge. The spacing is between the two facing planes of atoms. The work of separation parts the two without letting either relax.", "free_sheet": {"structure": "black phosphorus", "lattice_A": [3.287, 4.587], "ionisation_energy_eV": 5.432, "electron_affinity_eV": 3.915}, "values": {"electron_barrier_eV": 0.543, "hole_barrier_eV": 0.974, "work_function_of_slab_underside_eV": 5.109, "vacuum_level_change_on_adding_sheet_eV": -0.685, "rigid_work_of_separation_J_per_m2": 4.82, "spacing_between_outer_planes_A": 1.676}, "cells": [{"contact_thickness": "10 planes", "contact_strains": [-0.0075, -0.0324], "area_A2": 75.37, "weight": 0.5, "values": {"electron_barrier_eV": 0.538, "hole_barrier_eV": 0.98, "work_function_of_slab_underside_eV": 5.102, "vacuum_level_change_on_adding_sheet_eV": -0.685, "rigid_work_of_separation_J_per_m2": 4.83, "spacing_between_outer_planes_A": 1.676}, "largest_force_eV_per_A": 0.014, "structure_from_learned_potential": {"cell_A": [[-6.573, 4.587, 0.0], [-3.287, -9.173, 0.0], [0.0, 0.0, 26.805]], "symbols": ["P", "P", "P", "P", "P", "P", "P", "P", "P", "P", "P", "P", "P", "P", "P", "P", "P", "P", "P", "P", "Ru", "Ru", "Ru", "Ru", "Ru", "Ru", "Ru", "Ru", "Ru", "Ru", "Ru", "Ru", "Ru", "Ru", "Ru", "Ru", "Ru", "Ru", "Ru", "Ru", "Ru", "Ru", "Ru", "Ru", "Ru", "Ru", "Ru", "Ru", "Ru", "Ru", "Ru", "Ru", "Ru", "Ru", "Ru", "Ru", "Ru", "Ru", "Ru", "Ru", "Ru", "Ru", "Ru", "Ru", "Ru", "Ru", "Ru", "Ru", "Ru", "Ru", "Ru", "Ru", "Ru", "Ru", "Ru", "Ru", "Ru", "Ru", "Ru", "Ru"], "positions_A": [[-11.416, -3.931, 19.572], [-9.735, -2.522, 19.574], [-9.671, -1.557, 17.517], [-11.224, 0.0, 17.466], [-11.24, 0.7, 19.659], [-9.749, 2.289, 19.595], [-9.728, 2.971, 17.344], [-11.441, 4.463, 17.259], [-8.076, -3.974, 19.377], [-6.406, -2.548, 19.805], [-6.399, -1.561, 17.826], [-8.048, -0.193, 17.832], [-8.007, 0.958, 19.739], [-6.391, 2.332, 19.068], [-6.44, 2.459, 16.852], [-8.292, 4.675, 17.393], [-4.763, 0.892, 19.35], [-3.082, 2.264, 19.556], [-2.811, 2.894, 17.4], [-4.867, 4.933, 17.176], [-6.086, -1.659, 15.531], [-4.423, 3.062, 15.875], [-3.889, -3.173, 15.791], [-2.269, 1.479, 15.702], [-1.664, -4.648, 15.522], [-0.098, -0.07, 15.823], [-7.549, -3.628, 15.134], [-5.838, 0.902, 15.333], [-5.353, -5.162, 15.151], [-3.704, -0.62, 15.144], [-3.18, -6.68, 15.253], [-1.556, -2.137, 15.234], [-7.756, -1.65, 13.52], [-6.112, 2.937, 13.52], [-5.564, -3.179, 13.52], [-3.921, 1.408, 13.52], [-3.373, -4.708, 13.52], [-1.73, -0.121, 13.52], [-9.231, -3.708, 13.17], [-7.587, 0.878, 13.17], [-7.04, -5.237, 13.17], [-5.396, -0.651, 13.17], [-4.849, -6.766, 13.17], [-3.205, -2.18, 13.17], [-2.912, -6.358, 11.426], [-1.269, -1.771, 11.426], [-7.294, -3.3, 11.426], [-5.651, 1.287, 11.426], [-5.103, -4.829, 11.426], [-3.46, -0.242, 11.426], [-1.101, 0.757, 11.08], [-2.744, -3.83, 11.08], [-5.483, 3.815, 11.08], [-7.126, -0.772, 11.08], [-3.292, 2.286, 11.08], [-4.935, -2.301, 11.08], [-4.642, -6.478, 9.312], [-2.999, -1.892, 9.312], [-9.025, -3.421, 9.312], [-7.381, 1.166, 9.312], [-6.834, -4.95, 9.312], [-5.19, -0.363, 9.312], [-2.831, 0.636, 9.0], [-4.474, -3.951, 9.0], [-0.64, -0.893, 9.0], [-2.283, -5.48, 9.0], [-5.022, 2.165, 9.0], [-6.665, -2.422, 9.0], [-6.372, -6.6, 7.273], [-4.729, -2.013, 7.273], [-4.181, -8.128, 7.273], [-2.538, -3.542, 7.273], [-8.564, -5.071, 7.273], [-6.92, -0.484, 7.273], [-4.561, 0.515, 7.0], [-6.204, -4.072, 7.0], [-2.37, -1.014, 7.0], [-4.013, -5.6, 7.0], [-6.752, 2.044, 7.0], [-8.395, -2.543, 7.0]]}, "structure_after_dft": {"cell_A": [[-6.573, 4.587, 0.0], [-3.287, -9.173, 0.0], [0.0, 0.0, 26.805]], "symbols": ["P", "P", "P", "P", "P", "P", "P", "P", "P", "P", "P", "P", "P", "P", "P", "P", "P", "P", "P", "P", "Ru", "Ru", "Ru", "Ru", "Ru", "Ru", "Ru", "Ru", "Ru", "Ru", "Ru", "Ru", "Ru", "Ru", "Ru", "Ru", "Ru", "Ru", "Ru", "Ru", "Ru", "Ru", "Ru", "Ru", "Ru", "Ru", "Ru", "Ru", "Ru", "Ru", "Ru", "Ru", "Ru", "Ru", "Ru", "Ru", "Ru", "Ru", "Ru", "Ru", "Ru", "Ru", "Ru", "Ru", "Ru", "Ru", "Ru", "Ru", "Ru", "Ru", "Ru", "Ru", "Ru", "Ru", "Ru", "Ru", "Ru", "Ru", "Ru", "Ru"], "positions_A": [[-11.361, -3.857, 19.614], [-9.681, -2.456, 19.568], [-9.653, -1.54, 17.483], [-11.173, 0.025, 17.408], [-11.191, 0.717, 19.607], [-9.689, 2.299, 19.46], [-9.414, 2.818, 17.188], [-11.469, 4.615, 17.17], [-8.038, -3.941, 19.382], [-6.346, -2.521, 19.75], [-6.287, -1.541, 17.764], [-7.982, -0.234, 17.765], [-7.981, 0.919, 19.663], [-6.371, 2.334, 19.11], [-6.399, 2.502, 16.875], [-8.277, 4.721, 17.442], [-4.71, 0.885, 19.287], [-3.067, 2.299, 19.574], [-2.761, 2.926, 17.404], [-4.838, 4.962, 17.181], [-6.096, -1.615, 15.475], [-4.404, 3.081, 15.924], [-3.92, -3.164, 15.692], [-2.243, 1.491, 15.72], [-1.658, -4.638, 15.486], [-0.084, -0.041, 15.852], [-7.544, -3.631, 15.118], [-5.856, 0.962, 15.288], [-5.344, -5.176, 15.12], [-3.706, -0.589, 15.282], [-3.175, -6.681, 15.233], [-1.526, -2.115, 15.254], [-7.756, -1.65, 13.524], [-6.112, 2.937, 13.524], [-5.564, -3.179, 13.524], [-3.921, 1.408, 13.524], [-3.373, -4.708, 13.524], [-1.73, -0.121, 13.524], [-9.231, -3.708, 13.157], [-7.587, 0.878, 13.157], [-7.04, -5.237, 13.157], [-5.396, -0.651, 13.157], [-4.849, -6.766, 13.157], [-3.205, -2.18, 13.157], [-2.912, -6.358, 11.433], [-1.269, -1.771, 11.433], [-7.294, -3.3, 11.433], [-5.651, 1.287, 11.433], [-5.103, -4.829, 11.433], [-3.46, -0.242, 11.433], [-1.101, 0.757, 11.09], [-2.744, -3.83, 11.09], [-5.483, 3.815, 11.09], [-7.126, -0.772, 11.09], [-3.292, 2.286, 11.09], [-4.935, -2.301, 11.09], [-4.642, -6.478, 9.339], [-2.999, -1.892, 9.339], [-9.025, -3.421, 9.339], [-7.381, 1.166, 9.339], [-6.834, -4.95, 9.339], [-5.19, -0.363, 9.339], [-2.831, 0.636, 9.006], [-4.474, -3.951, 9.006], [-0.64, -0.893, 9.006], [-2.283, -5.48, 9.006], [-5.022, 2.165, 9.006], [-6.665, -2.422, 9.006], [-6.372, -6.6, 7.313], [-4.729, -2.013, 7.313], [-4.181, -8.128, 7.313], [-2.538, -3.542, 7.313], [-8.564, -5.071, 7.313], [-6.92, -0.484, 7.313], [-4.561, 0.515, 7.027], [-6.204, -4.072, 7.027], [-2.37, -1.014, 7.027], [-4.013, -5.6, 7.027], [-6.752, 2.044, 7.027], [-8.395, -2.543, 7.027]]}}, {"contact_thickness": "12 planes", "contact_strains": [-0.0075, -0.0324], "area_A2": 75.37, "weight": 0.5, "values": {"electron_barrier_eV": 0.548, "hole_barrier_eV": 0.969, "work_function_of_slab_underside_eV": 5.117, "vacuum_level_change_on_adding_sheet_eV": -0.684, "rigid_work_of_separation_J_per_m2": 4.81, "spacing_between_outer_planes_A": 1.675}, "largest_force_eV_per_A": 0.027, "structure_from_learned_potential": {"cell_A": [[-6.573, 4.587, 0.0], [-3.287, -9.173, 0.0], [0.0, 0.0, 28.893]], "symbols": ["P", "P", "P", "P", "P", "P", "P", "P", "P", "P", "P", "P", "P", "P", "P", "P", "P", "P", "P", "P", "Ru", "Ru", "Ru", "Ru", "Ru", "Ru", "Ru", "Ru", "Ru", "Ru", "Ru", "Ru", "Ru", "Ru", "Ru", "Ru", "Ru", "Ru", "Ru", "Ru", "Ru", "Ru", "Ru", "Ru", "Ru", "Ru", "Ru", "Ru", "Ru", "Ru", "Ru", "Ru", "Ru", "Ru", "Ru", "Ru", "Ru", "Ru", "Ru", "Ru", "Ru", "Ru", "Ru", "Ru", "Ru", "Ru", "Ru", "Ru", "Ru", "Ru", "Ru", "Ru", "Ru", "Ru", "Ru", "Ru", "Ru", "Ru", "Ru", "Ru", "Ru", "Ru", "Ru", "Ru", "Ru", "Ru", "Ru", "Ru", "Ru", "Ru", "Ru", "Ru"], "positions_A": [[-12.432, -5.224, 21.438], [-10.753, -3.85, 21.644], [-10.481, -3.221, 19.488], [-12.536, -1.182, 19.264], [-12.46, -0.914, 21.465], [-10.79, 0.511, 21.893], [-10.782, 1.498, 19.914], [-12.431, 2.866, 19.919], [-9.225, -5.458, 21.661], [-7.545, -4.048, 21.661], [-7.481, -3.084, 19.604], [-9.035, -1.528, 19.554], [-9.05, -0.828, 21.746], [-7.559, 0.76, 21.682], [-7.538, 1.442, 19.431], [-9.251, 2.934, 19.346], [-5.818, -0.571, 21.826], [-4.2, 0.802, 21.156], [-4.249, 0.93, 18.941], [-6.101, 3.146, 19.481], [-6.046, -1.59, 17.608], [-4.48, 2.988, 17.911], [-3.895, -3.188, 17.619], [-2.232, 1.534, 17.963], [-1.697, -4.702, 17.878], [-0.079, -0.05, 17.79], [-7.563, -3.622, 17.341], [-5.938, 0.921, 17.322], [-5.358, -5.157, 17.221], [-3.646, -0.627, 17.421], [-3.162, -6.69, 17.238], [-1.513, -2.148, 17.231], [-7.756, -1.65, 15.608], [-6.112, 2.937, 15.608], [-5.564, -3.179, 15.608], [-3.921, 1.408, 15.608], [-3.373, -4.708, 15.608], [-1.73, -0.121, 15.608], [-9.231, -3.708, 15.259], [-7.587, 0.878, 15.259], [-7.04, -5.237, 15.259], [-5.396, -0.651, 15.259], [-4.849, -6.766, 15.259], [-3.205, -2.18, 15.259], [-2.912, -6.358, 13.513], [-1.269, -1.771, 13.513], [-7.294, -3.3, 13.513], [-5.651, 1.287, 13.513], [-5.103, -4.829, 13.513], [-3.46, -0.242, 13.513], [-1.101, 0.757, 13.16], [-2.744, -3.83, 13.16], [-5.483, 3.815, 13.16], [-7.126, -0.772, 13.16], [-3.292, 2.286, 13.16], [-4.935, -2.301, 13.16], [-4.642, -6.478, 11.424], [-2.999, -1.892, 11.424], [-9.025, -3.421, 11.424], [-7.381, 1.166, 11.424], [-6.834, -4.95, 11.424], [-5.19, -0.363, 11.424], [-2.831, 0.636, 11.086], [-4.474, -3.951, 11.086], [-0.64, -0.893, 11.086], [-2.283, -5.48, 11.086], [-5.022, 2.165, 11.086], [-6.665, -2.422, 11.086], [-6.372, -6.6, 9.311], [-4.729, -2.013, 9.311], [-4.181, -8.128, 9.311], [-2.538, -3.542, 9.311], [-8.564, -5.071, 9.311], [-6.92, -0.484, 9.311], [-4.561, 0.515, 9.0], [-6.204, -4.072, 9.0], [-2.37, -1.014, 9.0], [-4.013, -5.6, 9.0], [-6.752, 2.044, 9.0], [-8.395, -2.543, 9.0], [-4.816, 2.452, 7.273], [-6.459, -2.134, 7.273], [-2.625, 0.924, 7.273], [-4.268, -3.663, 7.273], [-0.434, -0.605, 7.273], [-2.077, -5.192, 7.273], [-6.291, 0.394, 7.0], [-7.934, -4.193, 7.0], [-4.1, -1.135, 7.0], [-5.743, -5.722, 7.0], [-1.909, -2.664, 7.0], [-3.552, -7.25, 7.0]]}, "structure_after_dft": {"cell_A": [[-6.573, 4.587, 0.0], [-3.287, -9.173, 0.0], [0.0, 0.0, 28.893]], "symbols": ["P", "P", "P", "P", "P", "P", "P", "P", "P", "P", "P", "P", "P", "P", "P", "P", "P", "P", "P", "P", "Ru", "Ru", "Ru", "Ru", "Ru", "Ru", "Ru", "Ru", "Ru", "Ru", "Ru", "Ru", "Ru", "Ru", "Ru", "Ru", "Ru", "Ru", "Ru", "Ru", "Ru", "Ru", "Ru", "Ru", "Ru", "Ru", "Ru", "Ru", "Ru", "Ru", "Ru", "Ru", "Ru", "Ru", "Ru", "Ru", "Ru", "Ru", "Ru", "Ru", "Ru", "Ru", "Ru", "Ru", "Ru", "Ru", "Ru", "Ru", "Ru", "Ru", "Ru", "Ru", "Ru", "Ru", "Ru", "Ru", "Ru", "Ru", "Ru", "Ru", "Ru", "Ru", "Ru", "Ru", "Ru", "Ru", "Ru", "Ru", "Ru", "Ru", "Ru", "Ru"], "positions_A": [[-12.374, -5.23, 21.364], [-10.728, -3.818, 21.649], [-10.424, -3.187, 19.478], [-12.502, -1.154, 19.261], [-12.412, -0.883, 21.465], [-10.722, 0.538, 21.836], [-10.665, 1.513, 19.845], [-12.358, 2.826, 19.844], [-9.164, -5.389, 21.692], [-7.483, -3.987, 21.649], [-7.457, -3.066, 19.564], [-8.978, -1.502, 19.498], [-8.993, -0.81, 21.7], [-7.489, 0.771, 21.552], [-7.226, 1.294, 19.274], [-9.274, 3.08, 19.251], [-5.784, -0.609, 21.747], [-4.176, 0.806, 21.191], [-4.208, 0.974, 18.956], [-6.087, 3.191, 19.521], [-6.039, -1.579, 17.572], [-4.464, 3.02, 17.935], [-3.904, -3.144, 17.556], [-2.212, 1.552, 18.004], [-1.727, -4.692, 17.783], [-0.051, -0.038, 17.796], [-7.552, -3.62, 17.312], [-5.91, 0.947, 17.332], [-5.35, -5.16, 17.196], [-3.662, -0.566, 17.368], [-3.15, -6.703, 17.201], [-1.515, -2.119, 17.351], [-7.756, -1.65, 15.597], [-6.112, 2.937, 15.597], [-5.564, -3.179, 15.597], [-3.921, 1.408, 15.597], [-3.373, -4.708, 15.597], [-1.73, -0.121, 15.597], [-9.231, -3.708, 15.243], [-7.587, 0.878, 15.243], [-7.04, -5.237, 15.243], [-5.396, -0.651, 15.243], [-4.849, -6.766, 15.243], [-3.205, -2.18, 15.243], [-2.912, -6.358, 13.516], [-1.269, -1.771, 13.516], [-7.294, -3.3, 13.516], [-5.651, 1.287, 13.516], [-5.103, -4.829, 13.516], [-3.46, -0.242, 13.516], [-1.101, 0.757, 13.158], [-2.744, -3.83, 13.158], [-5.483, 3.815, 13.158], [-7.126, -0.772, 13.158], [-3.292, 2.286, 13.158], [-4.935, -2.301, 13.158], [-4.642, -6.478, 11.44], [-2.999, -1.892, 11.44], [-9.025, -3.421, 11.44], [-7.381, 1.166, 11.44], [-6.834, -4.95, 11.44], [-5.19, -0.363, 11.44], [-2.831, 0.636, 11.099], [-4.474, -3.951, 11.099], [-0.64, -0.893, 11.099], [-2.283, -5.48, 11.099], [-5.022, 2.165, 11.099], [-6.665, -2.422, 11.099], [-6.372, -6.6, 9.338], [-4.729, -2.013, 9.338], [-4.181, -8.128, 9.338], [-2.538, -3.542, 9.338], [-8.564, -5.071, 9.338], [-6.92, -0.484, 9.338], [-4.561, 0.515, 9.008], [-6.204, -4.072, 9.008], [-2.37, -1.014, 9.008], [-4.013, -5.6, 9.008], [-6.752, 2.044, 9.008], [-8.395, -2.543, 9.008], [-4.816, 2.452, 7.316], [-6.459, -2.134, 7.316], [-2.625, 0.924, 7.316], [-4.268, -3.663, 7.316], [-0.434, -0.605, 7.316], [-2.077, -5.192, 7.316], [-6.291, 0.394, 7.03], [-7.934, -4.193, 7.03], [-4.1, -1.135, 7.03], [-5.743, -5.722, 7.03], [-1.909, -2.664, 7.03], [-3.552, -7.25, 7.03]]}}], "notes_on_the_results": {"notes": ["in the first cell, the atoms of the sheet's lowest plane lie from 1.18 to 2.07 Å over the contact's top plane, and the barriers are means over places that differ by up to 0.20 eV", "in the second cell, the atoms of the sheet's lowest plane lie from 1.18 to 2.07 Å over the contact's top plane, and the barriers are means over places that differ by up to 0.19 eV", "a bond in the sheet has changed by over 10%, so the barriers only say where the free sheet's edges would lie"]}, "run_times": ["starting structure from the learned potential PET-MAD, 2 runs (80 to 92 atoms): 66 to 101 s each on 16 vCPUs (AMD EPYC, Intel Xeon).", "r²SCAN+rVV10 relaxation in our DFT code, 2 runs (80 to 92 atoms): 980 to 1,999 s each on 16 vCPUs (AMD EPYC).", "r²SCAN+rVV10 single point in our DFT code, 2 runs (80 to 92 atoms): 107 to 124 s each on 60 vCPUs (AMD EPYC).", "r²SCAN+rVV10 single points on the whole and its two parts in our DFT code, 2 runs (80 to 92 atoms): 247 to 388 s each on 16 vCPUs (Intel Xeon)."]}